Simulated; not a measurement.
{"formula": "Ba5NiAu", "space_group": "C2/c", "property": "electric field gradients and quadrupole couplings", "method": {"name": "r²SCAN", "program": "our DFT code", "known_error": "These runs use our DFT code's usual PAW data, as the ground state did."}, "notes": ["The gradients are for atoms at rest. Vzz is the tensor's principal value of largest size. A coupling is the size of eQVzz/h, for the isotope's tabulated quadrupole moment Q (Stone, IAEA, INDC(NDS)-0833, 2021). A site's number counts its element's sites in the structure's order.", "Spin–orbit coupling is left out, which can move the gradients at and beside Au. In our tests it moved some heavy elements' by next to nothing, and Bi's in Bi₂Se₃ by over half.", "The gradients are those of the magnetic state, whose order, uneven filling of the orbitals or slight distortion can give a site a gradient or an asymmetry that the structure's symmetry forbids. Where it makes a site's atoms differ, the largest is given. An NQR line leaves out the hyperfine field of that order, which would split it."], "caution": "Some of these results are doubtful; see the notes after them.", "values": {"sites": {"Ba1": {"Vzz_1e21_V_per_m2": -7.2, "asymmetry": 0.49, "isotope": "137Ba", "quadrupole_coupling_size_MHz": 41.1, "highest_NQR_line_MHz": 21.3}, "Ba2": {"Vzz_1e21_V_per_m2": 4.61, "asymmetry": 0.97, "isotope": "137Ba", "quadrupole_coupling_size_MHz": 26.3, "highest_NQR_line_MHz": 15.1}, "Ba3": {"Vzz_1e21_V_per_m2": 2.65, "asymmetry": 0.76, "isotope": "137Ba", "quadrupole_coupling_size_MHz": 15.1, "highest_NQR_line_MHz": 8.25}, "Ni": {"Vzz_1e21_V_per_m2": -5.83, "asymmetry": 0.27, "isotope": "61Ni", "quadrupole_coupling_size_MHz": 22.8, "highest_NQR_line_MHz": 11.6}, "Au": {"Vzz_1e21_V_per_m2": -31.0, "asymmetry": 0.17, "Vzz_axis": "at 87° to its shortest bond (to Ba)", "isotope": "197Au", "quadrupole_coupling_size_MHz": 410, "highest_NQR_line_MHz": 206}}}, "structure": {"cell": {"a": 12.004, "b": 10.176, "c": 11.783, "beta": 109.15}, "sites": [["Ba", "4e", 0, 0.7344, 0.25], ["Ba", "8f", 0.1076, 0.3143, 0.1473], ["Ba", "8f", 0.1888, 0.0324, 0.5104], ["Ni", "4c", 0.25, 0.25, 0], ["Au", "4e", 0, 0.0547, 0.25]], "relaxed_in": "r²SCAN", "starting_structure": "a calculated one from the Alexandria database"}, "ground_state": {"method": "r²SCAN", "program": "our DFT code", "energy_above_hull_meV_per_atom": null, "magnetic_order": "ferromagnetic", "kind_of_order_is_decided_in_this_method": false}, "notes_on_the_results": {"notes": ["By Löwdin's projections in our DFT code, Au's d orbitals hold 9.70 electrons, and dxy + dx²−y² − (dxz + dyz)/2 − dz² is −0.03, with z along the axis of Vzz. These counts move charge from anions to cations, so they compare only between sites with like neighbours, and to about 0.03 electron. A positive imbalance makes Vzz more positive, but uneven p orbitals, which aren't counted, often outweigh it.", "The gradient at Au is less sure than the known error says. Those of linear gold(I) were 11 to 38% too small, and those of square-planar gold(III) up to 1.9 mm/s off, most of all where the measured one is near zero.", "The gradient at Ni is less sure than the known error says. In our repeats of gradients over 0.3 × 10²¹ V/m² that passed our other checks, our DFT code's and VASP's sizes differed by over a quarter at 17 of 48 sites of Ni, against 4% of the sites of most other elements.", "At Ba1, Ba2, Ba3 and Ni, a coarser mesh of k-points may change the gradient by up to a quarter, or by 0.04 × 10²¹ V/m² where it is small.", "Where the asymmetry is near 1, Vzz's sign and axis say little.", "The remaining notes are on the crystal's structure and ground state.", "The magnetic order is undecided, since a rougher run with opposed spins, which are slight within the atomic spheres, ended near or below parallel spins and wasn't followed up. DFT often gives a metal weak moments that the real one lacks, so this one's may not be real.", "We don't give the energy above the hull, which is in doubt."]}, "run_times": {"this_property": ["Our DFT code, r²SCAN single point with electric field gradients (14 atoms, 300 k-points, spin-polarised): 7.4 min on 16 vCPUs (Intel Xeon).", "Our DFT code, r²SCAN single point with electric field gradients on a coarser k-mesh as a check (14 atoms, 147 k-points, spin-polarised): 3.9 min on 16 vCPUs (Intel Xeon).", "Our DFT code, r²SCAN single point, 2 runs (14 atoms, 147 k-points, spin-polarised): 91 s to 5.2 min each on 16 vCPUs (AMD EPYC).", "Together these used 4.8 vCPU-hours."]}}